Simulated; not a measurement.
{"material": "NiSi₂ on GaP(001)", "family": "semiconductors under one contact", "design": {"semiconductor": "GaP", "face": "(001)", "contact": "NiSi2"}, "name": "NiSi₂ on GaP(001)", "semiconductor": "GaP", "semiconductor_face": "(001)", "contact": "NiSi2", "contact_structure": "fluorite type", "contact_space_group": "Fm-3m", "spin": "none, so any magnetic order is left out", "terminating_element": null, "segregated_element": null, "method": "Periodic cells of alternating semiconductor and contact, each with two interfaces and its own orientation of the contact, which takes the strain. The learned potential PET-MAD chose each cell's endings and arrangement. Our DFT code then relaxed all but the semiconductor's middle in r²SCAN (PAW, 480 eV). A barrier joins r²SCAN's Fermi level to the bulk's HSE06 band edges through the electrostatic potential in that middle, with spin–orbit coupling in the valence edge. It and the interface energy are means of the cell's two interfaces. The interface energy is against the bulk semiconductor and the strained contact, whose strain energy is the learned potential's, at the chemical potentials given, and against the pure element for any added atoms. A relaxation has settled once its forces are under 0.12 eV/Å and the next step promises under 0.03 eV, or once they are under 0.35 eV/Å and two steps have gained under 0.03 eV.", "check_against_measurements": {"summary": "The calculated electron barriers were compared with 84 published values, for cleanly laid metals and a few silicides on 16 semiconductors, and their difference between two semiconductors under one contact was 0.42 eV off (root mean square), or 0.38 eV without two partly finished cases. Diamond, SiC, GaN and ZnO were then set aside, as their barriers had been 0.6 to 1.2 eV off in separate checks of changing the contact, and on the other eleven it was 0.30 eV off, against 0.58 eV for predicting none, with barriers that were 0.16 eV too low on average, and nearly 0.4 eV on ZnS, ZnTe and CdTe. The difference between two contacts on one III–V crystal was worse than predicting none, and so was that between two nitrides or other such compounds on Si or Ge. On Ge, counting a later comparison, six of the seven contacts that were calculated under 0.35 eV measure 0.49 to 0.60. The ordered alloys, InAs, GaSb, AlSb, AlP, BP, BAs, BeTe, CdSe, the polar faces of CdS, compound contacts on any of these but Si and Ge, hole barriers, interface energies and the effect of changing the face are unchecked.", "properties": {"electron barrier": {"bar": "missed, with an error in a change of 0.42 eV, against a bar of 0.40 and 1.50 for predicting no change, once two partly finished cases are counted", "least_change_taken_as_resolved": "0.45 eV"}}, "failed": {"a barrier's change between two contacts on one III–V crystal": "an error in a change of 0.22 eV, against a bar of 0.40 and 0.17 for predicting no change", "a barrier's change between two nitrides or other such compounds on Si or Ge": "an error in a change of 0.36 eV, against a bar of 0.40 and 0.26 for predicting no change"}}, "notes": ["with one cell, the barrier is that of the arrangement found, and another search could give a different one", "every interface is clean and at 0 K; the search lets the outer 3 to 4 Å of each crystal mix, which for a reactive metal can take up most or all of the contact, as that may be only 11 Å thick", "the search is short and can miss the lowest arrangement, and the barriers have no image lowering or band bending", "the k-mesh is shifted to leave out the zone's centre, so states at a band's very edge aren't sampled; a negative barrier means that the Fermi level lies in the band, and its size is rough", "VASP supplied the band edges' small steps from the k-mesh to the true extrema, and the spin–orbit shift"], "caution": "Some of these results are doubtful; see the notes after them.", "electron_barrier_eV": 1.59, "hole_barrier_eV": 0.64, "hse06_band_gap_eV": 2.23, "interface_energy_J_per_m2": 0.37, "values_are": "means over the cells", "cells_without_a_result": 0, "barrier_standard_error_eV": 0.14, "barrier_standard_error_is": "from the 0.14 eV by which such a contact's cells usually scatter", "chemical_potentials_against_the_elements_eV": {"Ga": -0.53, "P": -0.53, "Ni": -0.53, "Si": -0.26}, "cells": [{"contact_face": "(100)", "contact_strains_percent": [1.2, 1.2], "area_angstrom2": 59.4, "formula": "Ga32Ni24P36Si40", "electron_barrier_eV": 1.59, "hole_barrier_eV": 0.64, "interface_energy_J_per_m2": 0.37, "k_mesh": [4, 4, 1], "largest_force_eV_per_angstrom": 0.026, "relaxation_settled": true, "thickest_mixed_layer_angstrom": 0.0, "contact_atoms": 64, "contact_atoms_over_3.6_angstrom_from_the_semiconductors": 48, "structure_from_the_learned_potential": {"lattice_angstrom": [[7.707, 0.0, 0.0], [0.0, 7.707, 0.0], [0.006, -0.015, 37.371]], "species": ["Ni", "Ni", "Ni", "Ni", "Si", "Si", "Si", "Si", "Si", "Si", "Si", "Si", "Ni", "Ni", "Ni", "Ni", "P", "P", "P", "P", "Ga", "Ga", "Ga", "Ga", "P", "P", "P", "P", "Ga", "Ga", "Ga", "Ga", "P", "P", "P", "P", "Ga", "Ga", "Ga", "Ga", "P", "P", "P", "P", "Ga", "Ga", "Ga", "Ga", "P", "P", "P", "P", "Ga", "Ga", "Ga", "Ga", "P", "P", "P", "P", "Ga", "Ga", "Ga", "Ga", "P", "P", "P", "P", "Ga", "Ga", "Ga", "Ga", "P", "P", "P", "P", "Ga", "Ga", "Ga", "Ga", "P", "P", "P", "P", "Ni", "Ni", "Ni", "Ni", "Si", "Si", "Si", "Si", "Si", "Si", "Si", "Si", "Ni", "Ni", "Ni", "Ni", "Si", "Si", "Si", "Si", "Si", "Si", "Si", "Si", "Ni", "Ni", "Ni", "Ni", "Si", "Si", "Si", "Si", "Si", "Si", "Si", "Si", "Ni", "Ni", "Ni", "Ni", "Si", "Si", "Si", "Si", "Si", "Si", "Si", "Si"], "cartesian_positions_angstrom": [[1.925, 5.783, -14.074], [5.779, 5.783, -14.074], [1.925, 1.929, -14.074], [5.779, 1.929, -14.074], [1.924, 3.856, -12.683], [1.924, 7.71, -12.683], [5.778, 3.856, -12.683], [5.778, 0.002, -12.683], [-0.0, 5.779, -12.694], [3.854, 5.779, -12.694], [3.854, 1.925, -12.694], [-0.0, 1.925, -12.694], [3.852, 7.706, -11.493], [3.852, 3.852, -11.493], [-0.002, 3.852, -11.492], [-0.002, 7.706, -11.492], [3.853, 5.78, -10.224], [3.853, 1.927, -10.224], [-0.001, 5.78, -10.224], [-0.001, 1.927, -10.224], [5.78, 5.778, -8.864], [5.78, 1.924, -8.864], [1.926, 5.778, -8.864], [1.926, 1.924, -8.864], [1.927, 3.852, -7.498], [5.784, 3.852, -7.497], [5.784, -0.002, -7.497], [1.927, -0.002, -7.497], [3.856, 3.855, -6.139], [3.856, 0.001, -6.139], [0.002, 3.855, -6.138], [0.003, 0.001, -6.138], [3.854, 5.781, -4.769], [3.854, 1.927, -4.769], [0.0, 5.781, -4.769], [0.0, 1.927, -4.769], [5.781, 1.927, -3.406], [5.781, 5.781, -3.406], [1.927, 1.927, -3.406], [1.927, 5.781, -3.406], [5.781, 3.854, -2.044], [5.781, 0.0, -2.044], [1.927, 3.854, -2.044], [1.927, 0.0, -2.044], [0.0, 0.0, -0.681], [0.0, 3.854, -0.681], [3.854, 0.0, -0.681], [3.854, 3.854, -0.681], [0.0, 1.927, 0.681], [0.0, 5.781, 0.681], [3.854, 1.927, 0.681], [3.854, 5.781, 0.681], [1.927, 5.781, 2.044], [1.927, 1.927, 2.044], [5.781, 5.781, 2.044], [5.781, 1.927, 2.044], [1.927, 0.0, 3.406], [1.927, 3.854, 3.406], [5.781, 0.0, 3.406], [5.781, 3.854, 3.406], [3.854, 3.854, 4.769], [3.854, 0.0, 4.769], [7.708, 3.854, 4.769], [7.708, 0.0, 4.769], [3.853, 5.78, 6.126], [3.853, 1.926, 6.127], [7.706, 5.78, 6.126], [7.706, 1.926, 6.127], [1.926, 5.781, 7.496], [5.78, 5.781, 7.498], [1.926, 1.927, 7.498], [5.78, 1.927, 7.499], [1.924, 3.854, 8.854], [1.924, 7.706, 8.854], [5.778, 3.854, 8.855], [5.778, 7.706, 8.855], [7.705, 3.854, 10.224], [-0.002, 0.001, 10.225], [3.851, 0.001, 10.225], [3.851, 3.854, 10.225], [3.852, 5.78, 11.583], [-0.001, 5.78, 11.582], [3.852, 1.927, 11.583], [-0.001, 1.927, 11.583], [1.925, 5.778, 12.85], [1.925, 1.924, 12.851], [5.779, 5.778, 12.85], [5.779, 1.924, 12.851], [1.925, 7.704, 14.041], [5.779, 7.704, 14.041], [5.779, 3.851, 14.041], [1.925, 3.851, 14.041], [-0.001, 5.775, 14.051], [3.853, 5.775, 14.051], [-0.0, 1.921, 14.051], [3.853, 1.921, 14.051], [-0.0, 7.699, 15.433], [-0.0, 3.845, 15.433], [3.853, 7.699, 15.433], [3.853, 3.845, 15.433], [3.855, 5.773, 16.73], [3.855, 1.919, 16.73], [0.001, 5.773, 16.73], [0.001, 1.919, 16.73], [5.782, 3.846, 16.695], [5.782, 7.699, 16.695], [1.928, 3.846, 16.695], [1.928, 7.699, 16.695], [1.929, 1.918, 18.048], [1.929, 5.772, 18.048], [5.782, 1.918, 18.048], [5.782, 5.772, 18.048], [1.93, 3.845, 19.364], [1.93, 7.699, 19.364], [5.783, 3.845, 19.364], [5.783, 7.699, 19.364], [3.857, 1.918, 19.364], [3.857, 5.771, 19.364], [0.003, 1.918, 19.364], [0.003, 5.771, 19.364], [0.003, 7.697, 20.682], [0.003, 3.843, 20.682], [3.857, 7.697, 20.682], [3.857, 3.843, 20.682], [0.004, 1.916, 21.997], [0.004, 5.77, 21.997], [3.857, 1.916, 21.997], [3.857, 5.77, 21.997], [1.931, 7.696, 22.034], [1.931, 3.842, 22.034], [5.784, 7.696, 22.034], [5.784, 3.842, 22.034]]}, "structure_relaxed_in_r2scan": {"lattice_angstrom": [[7.707, 0.0, 0.0], [0.0, 7.707, 0.0], [0.002, -0.007, 37.356]], "species": ["Ni", "Ni", "Ni", "Ni", "Si", "Si", "Si", "Si", "Si", "Si", "Si", "Si", "Ni", "Ni", "Ni", "Ni", "P", "P", "P", "P", "Ga", "Ga", "Ga", "Ga", "P", "P", "P", "P", "Ga", "Ga", "Ga", "Ga", "P", "P", "P", "P", "Ga", "Ga", "Ga", "Ga", "P", "P", "P", "P", "Ga", "Ga", "Ga", "Ga", "P", "P", "P", "P", "Ga", "Ga", "Ga", "Ga", "P", "P", "P", "P", "Ga", "Ga", "Ga", "Ga", "P", "P", "P", "P", "Ga", "Ga", "Ga", "Ga", "P", "P", "P", "P", "Ga", "Ga", "Ga", "Ga", "P", "P", "P", "P", "Ni", "Ni", "Ni", "Ni", "Si", "Si", "Si", "Si", "Si", "Si", "Si", "Si", "Ni", "Ni", "Ni", "Ni", "Si", "Si", "Si", "Si", "Si", "Si", "Si", "Si", "Ni", "Ni", "Ni", "Ni", "Si", "Si", "Si", "Si", "Si", "Si", "Si", "Si", "Ni", "Ni", "Ni", "Ni", "Si", "Si", "Si", "Si", "Si", "Si", "Si", "Si"], "cartesian_positions_angstrom": [[1.926, 5.78, -14.081], [5.78, 5.78, -14.081], [1.926, 1.927, -14.081], [5.78, 1.927, -14.081], [1.926, 3.854, -12.698], [1.926, 7.707, -12.698], [5.78, 3.854, -12.698], [5.78, -0.0, -12.698], [-0.001, 5.781, -12.708], [3.853, 5.781, -12.708], [3.853, 1.927, -12.708], [-0.001, 1.927, -12.708], [3.853, 7.708, -11.501], [3.853, 3.854, -11.501], [-0.001, 3.854, -11.501], [-0.001, 7.708, -11.501], [3.853, 5.78, -10.219], [3.853, 1.926, -10.219], [-0.0, 5.78, -10.22], [-0.0, 1.926, -10.22], [5.78, 5.78, -8.872], [5.78, 1.927, -8.872], [1.926, 5.78, -8.872], [1.926, 1.927, -8.872], [1.927, 3.853, -7.5], [5.78, 3.853, -7.501], [5.78, -0.0, -7.501], [1.927, -0.0, -7.501], [3.854, 3.854, -6.136], [3.854, -0.0, -6.136], [-0.0, 3.854, -6.136], [-0.0, -0.0, -6.136], [3.854, 5.781, -4.769], [3.854, 1.927, -4.769], [0.0, 5.781, -4.769], [0.0, 1.927, -4.769], [5.781, 1.927, -3.406], [5.781, 5.781, -3.406], [1.927, 1.927, -3.406], [1.927, 5.781, -3.406], [5.781, 3.854, -2.044], [5.781, 0.0, -2.044], [1.927, 3.854, -2.044], [1.927, 0.0, -2.044], [0.0, 0.0, -0.681], [0.0, 3.854, -0.681], [3.854, 0.0, -0.681], [3.854, 3.854, -0.681], [0.0, 1.927, 0.681], [0.0, 5.781, 0.681], [3.854, 1.927, 0.681], [3.854, 5.781, 0.681], [1.927, 5.781, 2.044], [1.927, 1.927, 2.044], [5.781, 5.781, 2.044], [5.781, 1.927, 2.044], [1.927, 0.0, 3.406], [1.927, 3.854, 3.406], [5.781, 0.0, 3.406], [5.781, 3.854, 3.406], [3.854, 3.854, 4.769], [3.854, 0.0, 4.769], [7.708, 3.854, 4.769], [7.708, 0.0, 4.769], [3.854, 5.78, 6.133], [3.854, 1.926, 6.133], [7.708, 5.78, 6.134], [7.708, 1.926, 6.133], [1.927, 5.779, 7.502], [5.78, 5.779, 7.502], [1.927, 1.926, 7.501], [5.78, 1.926, 7.501], [1.926, 3.852, 8.866], [1.926, 7.706, 8.866], [5.78, 3.852, 8.866], [5.78, 7.706, 8.866], [7.707, 3.852, 10.237], [-0.001, -0.002, 10.237], [3.853, -0.002, 10.237], [3.853, 3.852, 10.237], [3.853, 5.778, 11.584], [-0.0, 5.778, 11.584], [3.853, 1.924, 11.584], [-0.0, 1.924, 11.584], [1.926, 5.776, 12.866], [1.926, 1.922, 12.866], [5.78, 5.776, 12.866], [5.78, 1.922, 12.866], [1.926, 7.702, 14.063], [5.78, 7.702, 14.063], [5.78, 3.848, 14.063], [1.926, 3.848, 14.063], [-0.0, 5.774, 14.073], [3.853, 5.774, 14.073], [-0.0, 1.921, 14.073], [3.853, 1.921, 14.073], [-0.0, 7.701, 15.447], [-0.0, 3.847, 15.447], [3.854, 7.701, 15.447], [3.854, 3.847, 15.447], [3.854, 5.774, 16.734], [3.854, 1.92, 16.734], [0.0, 5.774, 16.734], [0.0, 1.92, 16.734], [5.781, 3.847, 16.706], [5.781, 7.701, 16.706], [1.927, 3.847, 16.706], [1.927, 7.701, 16.706], [1.928, 1.92, 18.056], [1.928, 5.774, 18.056], [5.781, 1.92, 18.056], [5.781, 5.774, 18.056], [1.928, 3.846, 19.361], [1.928, 7.7, 19.361], [5.782, 3.846, 19.361], [5.782, 7.7, 19.361], [3.854, 1.919, 19.361], [3.854, 5.773, 19.361], [0.001, 1.919, 19.361], [0.001, 5.773, 19.361], [0.001, 7.7, 20.666], [0.001, 3.846, 20.666], [3.855, 7.7, 20.666], [3.855, 3.846, 20.666], [0.001, 1.919, 21.987], [0.001, 5.773, 21.987], [3.855, 1.919, 21.987], [3.855, 5.773, 21.987], [1.928, 7.7, 22.015], [1.928, 3.846, 22.015], [5.782, 7.7, 22.015], [5.782, 3.846, 22.015]]}}], "notes_on_the_results": {"notes": ["in cell 1 the two interfaces together are rich in the semiconductor's anions, as the search could choose among a face's endings and add atoms; a real contact with fewer to draw on could have another barrier", "the chemical potentials given are in the middle of the range that the two crystals allow; the search could add or remove atoms at those, as if from a reservoir, and the interface energy includes what that gained; had the two crystals been their only source, with pure elements left over, the same cells would give about 0.9 J/m², or less if those elements reacted in turn"]}, "run_times": ["structure search with the learned potential PET-MAD, 3 runs (127 to 160 atoms): 740 to 908 s each on 16 vCPUs (AMD EPYC).", "r²SCAN relaxation in our DFT code (132 atoms): 147 s on 16 vCPUs (Intel Xeon).", "r²SCAN single point in our DFT code (132 atoms): 707 s on 16 vCPUs (Intel Xeon)."]}